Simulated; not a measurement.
{"molecule": "RuBr(CO)3", "what": "The cross section and rate for the ionisation of bromotricarbonylruthenium by electrons, with its polarisability, in the gas", "formula": "C3BrO3Ru", "ligands": {"CO": "carbonyl"}, "about": "Each species is calculated as one molecule in vacuum, in its lowest form found. Molecules are chosen to fill series, and some have never been made.", "series": ["The ions of MBr(CO)3, in the gas", "The ions of Ru(CO)3X, in the gas", "The ions of RuBrₙ(CO)3, in the gas", "The ions of RuBr(CO)ₙ, in the gas"], "method": {"structure": "The lowest form found of the neutral, a doublet, from starts that the learned potential OrbMol-v2 proposed. It was relaxed in ωB97X-D3(BJ), in PySCF.", "cross_section": "The binary-encounter-Bethe (BEB) model of Kim and Rudd (Phys. Rev. A 50, 3954), a formula with no fitted constant, on the binding and kinetic energies of Hartree–Fock orbitals from PySCF 2.15.1. Those are in def2-TZVP. The level with the largest share (87%) of the orbital that ωB97X-D3(BJ)'s ion lacks is moved to ωB97M-V's vertical ionisation energy, as is any that lies above that, and the others keep Hartree–Fock's energies, which are often too deep. The rates depend strongly on those levels, so they're rougher than the peak. It's the total over all the ions that a collision gives, but leaves out excitation followed by autoionisation. Orbitals of like energies are listed together. Atoms beyond Ne have that basis uncontracted, and SBKJC core potentials, after Huo and Kim (Chem. Phys. Lett. 319, 576). Ionisation from those cores is left out.", "on_G₀W₀'s_levels": "The same sum, on ωB97X-D3(BJ)'s orbitals in that basis, with their binding energies from PySCF's G₀W₀ (density-fitted, by analytic continuation), and with no level moved. Each estimates a band of the photoelectron spectrum, without spin–orbit coupling, though beyond about 20 eV a real band often breaks up into satellites. Levels that DFT puts deeper than 40 eV only keep DFT's energies, and are marked so. A level's make-up is Löwdin's, in the free atoms' orbitals. Each spin has levels of its own, which only roughly stand for the ion's multiplets.", "dipole_and_polarisability": "ωB97M-V without its VV10 term, in PySCF, with all electrons in x2c-TZVPPall and diffuse functions. The polarisability is the electronic part alone, from the dipole in small static fields."}, "checks_against_measurements": ["On 1 measured peak cross section of a transition metal's compound, BEB on Hartree–Fock's levels is off by 0.30 Å² (2.0%), but that is too few to judge. BEB on G₀W₀'s levels is off by 9.7%.", "The rates, and the cross sections away from the peak, aren't checked.", "On 23 measured first photoelectron bands of transition metals' compounds (mostly closed shells), G₀W₀ is off by a mean of 0.25 eV (2.6%) and at most 0.7 eV, which passes the limit of 5% that was set beforehand. Their deeper levels aren't checked.", "On 16 measured polarisabilities (of hydrides, halides, three metallocenes and OsO4), ωB97M-V is off by a mean of 0.31 Å³ (3.6%), which passes the limit of 6% that was set beforehand, as do its trends. It had no case like this one, so this counts as unchecked."], "vertical_ionisation_energy_eV": {"ωB97M-V": 8.95, "PBE0-D3(BJ)": 8.92, "r²SCAN-D4": 8.92, "B2GP-PLYP-D3(BJ)": 9.08, "CCSD(T)": 8.95}, "Hartree–Fock_orbitals_[binding_eV,kinetic_eV,electrons]": [[9.7, 28.7, 2, "moved to the ionisation energy"], [9.8, 25.1, 2], [11.1, 25.7, 1], [11.3, 22.0, 1], [11.7, 63.3, 1], [12.1, 53.2, 3], [12.3, 64.0, 1], [12.5, 55.8, 1], [13.0, 58.7, 1], [17.2, 50.8, 2], [18.2, 53.3, 8], [18.7, 51.7, 6], [19.7, 50.5, 2], [22.7, 70.6, 4], [23.1, 65.7, 2], [26.3, 13.8, 2], [42.1, 78.1, 6], [59.0, 60.6, 1], [60.4, 59.3, 2], [62.0, 59.6, 3], [88.4, 37.1, 2], [310.5, 436.1, 6], [563.0, 794.4, 6]], "BEB_cross_section_Å²": {"10 eV": 0.23, "12 eV": 1.04, "15 eV": 2.86, "20 eV": 5.64, "30 eV": 10.5, "50 eV": 14.9, "70 eV": 16.1, "100 eV": 16.0, "200 eV": 13.3, "500 eV": 8.08, "1000 eV": 4.98}, "its_peak": {"eV": 82, "Å²": 16.2}, "BEB_rate_coefficient_for_Maxwellian_electrons_m³_per_s": {"kT = 2 eV": {"value": 5.3e-16, "with_the_methods'_highest_and_lowest_ionisation_energies": [5.1e-16, 5.4e-16]}, "kT = 3 eV": {"value": 3.8e-15, "with_the_methods'_highest_and_lowest_ionisation_energies": [3.7e-15, 3.8e-15]}, "kT = 5 eV": {"value": 2.2e-14, "with_the_methods'_highest_and_lowest_ionisation_energies": [2.2e-14, 2.2e-14]}, "kT = 10 eV": {"value": 1.1e-13, "with_the_methods'_highest_and_lowest_ionisation_energies": [1.1e-13, 1.1e-13]}}, "on_G₀W₀'s_levels": {"G₀W₀_levels_[binding_eV,kinetic_eV,electrons,make-up]": [[9.0, 35.9, 1, "64% Br 4p, 25% Ru 4d"], [9.1, 29.9, 3, "78% Br 4p"], [9.9, 51.0, 1, "63% Ru 4d"], [9.9, 62.7, 1, "84% Ru 4d"], [10.3, 63.6, 1, "85% Ru 4d"], [10.5, 45.2, 1, "59% Ru 4d, 33% Br 4p"], [10.7, 24.4, 1, "80% Br 4p"], [10.8, 32.8, 1, "62% Br 4p, 21% Ru 4d"], [10.8, 50.9, 2, "62% Ru 4d, 21% Br 4p"], [11.2, 55.7, 1, "64% Ru 4d"], [15.1, 51.7, 2, "40% C 2s, 29% C 2p"], [16.3, 54.1, 6, "54% O 2p, 27% C 2p"], [17.1, 53.6, 9, "60% O 2p, 29% C 2p"], [17.3, 56.7, 1, "36% O 2p"], [19.4, 67.9, 2, "44% O 2p, 23% C 2s"], [19.8, 72.0, 2, "57% O 2p, 21% O 2s"], [20.1, 63.0, 2, "36% O 2p, 26% C 2s"], [22.6, 14.0, 2, "92% Br 4s"], [35.2, 78.7, 2, "57% O 2s"], [36.0, 79.6, 4, "57% O 2s"], [53.8, 60.2, 3, "98% Ru 4p", "DFT's"], [54.6, 60.1, 3, "98% Ru 4p", "DFT's"], [77.7, 37.4, 2, "95% Ru 4s", "DFT's"], [283.9, 435.3, 6, "99% C 1s", "DFT's"], [526.2, 793.7, 6, "100% O 1s", "DFT's"]], "BEB_cross_section_Å²": {"10 eV": 0.312, "12 eV": 1.6, "15 eV": 3.73, "20 eV": 7.3, "30 eV": 13.0, "50 eV": 17.7, "70 eV": 18.9, "100 eV": 18.7, "200 eV": 15.3, "500 eV": 9.23, "1000 eV": 5.67}, "its_peak": {"eV": 79, "Å²": 19.0}, "BEB_rate_coefficient_for_Maxwellian_electrons_m³_per_s": {"kT = 2 eV": 7.3e-16, "kT = 3 eV": 5.1e-15, "kT = 5 eV": 2.9e-14, "kT = 10 eV": 1.4e-13}, "agreement": "Its first level, at 8.95 eV, is 1% below ωB97M-V's vertical ionisation energy without its spin–orbit shift. Its peak is 17% above that on Hartree–Fock's levels, and its rate at kT = 3 eV is 34% above theirs."}, "in_ωB97M-V": {"dipole_moment_D": 3.25, "mean_polarisability_Å³": 15.7}, "atoms_in_ωB97X-D3(BJ)_Å": "Ru 0.000 0.000 0.000; Br -1.202 0.273 -2.151; C 1.351 -1.032 -0.998; O 2.112 -1.618 -1.590; C -1.445 1.056 0.828; O -2.282 1.663 1.280; C 0.911 -0.209 1.635; O 1.461 -0.335 2.625", "run_times": ["ωB97X-D3(BJ) relaxations of a neutral species, with its vibrations, and its single points in four functionals and with spin–orbit coupling, and its ions at that structure, its Hartree–Fock orbitals and its dipole in small fields, in PySCF (8 atoms): 4,404 s on 8 vCPUs (AMD EPYC).", "ωB97X-D3(BJ) single points of a neutral and its cation, with the neutral's Hartree–Fock orbitals and G0W0 levels, in PySCF (8 atoms): 211 s on 8 vCPUs (Intel Xeon)."]}